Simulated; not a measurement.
{"formula": "K2Bi2SnS6", "space_group": "C2/m", "property": "spin–orbit splittings at the band edges", "method": {"name": "r²SCAN with spin–orbit coupling", "program": "dft", "known_error": "In our tests on 11 semiconductors with no atom heavier than tellurium, r²SCAN's split-off energies were typically 5% under the measured ones (in Carrier and Wei, arXiv:cond-mat/0403409), while its gaps are usually too narrow, and its spin splittings have had only one test against measurement (Sakano et al., arXiv:1205.3005)."}, "notes": ["The bands, and so the gap, were made self-consistent with spin–orbit coupling, with no atom moved.", "The crystal has an inversion, which with time reversal keeps every level twofold, so no band's spins are split.", "Coordinates of k are in the reciprocal axes of the conventional cell.", "The remaining notes are on the crystal's structure and ground state.", "With spin–orbit coupling a gap in r²SCAN+rVV10 is usually too narrow, so it needn't be nearer the real one than the gap without."], "caution": "The crystal's structure or ground state is in some doubt; see the notes after the results.", "structure": {"cell": {"a": 6.916, "b": 11.818, "c": 7.842, "beta": 107.89}, "sites": [["K", "4g", 0, 0.1747, 0], ["Bi", "4h", 0, 0.3318, 0.5], ["Sn", "2c", 0, 0, 0.5], ["S", "4i", 0.2287, 0, 0.299], ["S", "8j", 0.2257, 0.1547, 0.7033]], "relaxed_in": "r²SCAN+rVV10", "starting_structure": "a calculated one from the Alexandria database"}, "values": {"r²SCAN_gap_without_the_coupling_eV": 1.52, "r²SCAN_gap_with_the_coupling_eV": 1.38, "valence_top_at": "zone-boundary point k = (0.5, 0.5, 0)", "conduction_bottom_at": "zone-boundary point k = (0, 0, 0.5)", "valence_spin_splitting_meV": 0, "valence_spin_splitting_coefficient_α_eV_Å": 0, "conduction_spin_splitting_meV": 0, "conduction_spin_splitting_coefficient_α_eV_Å": 0}, "ground_state": {"method": "r²SCAN+rVV10", "program": "dft", "energy_above_hull_meV_per_atom": 14, "magnetic_order": "none"}, "notes_on_the_results": {"notes": ["Without the coupling, neither edge is a threefold level that lies clear of the other bands, so no split-off energy is given.", "The remaining notes are on the crystal's structure and ground state.", "Spin–orbit coupling narrows the gap in r²SCAN+rVV10 little, if at all. In our tests on such compounds of Pb, Bi or Po, that gap was typically 20 to 30% narrower than HSE06's, which may itself be too wide."]}, "run_times": {"this_property": ["r²SCAN single point, 2 runs (11 atoms): 9 s (32 k-points) and 21 s (160 k-points) on 4 vCPUs (Intel Xeon).", "r²SCAN single point with band energies (11 atoms, 32 k-points, bands at 77 k-points): 10 s on 16 vCPUs (AMD EPYC).", "r²SCAN single point with band energies, 2 runs (11 atoms, 32 k-points): 10 s (bands at 17 k-points) and 13 s (bands at 36 k-points) on 4 vCPUs.", "r²SCAN+SOC single point with band energies (11 atoms, 32 k-points, with a search for the band edges over many further k-points): 14 s on 16 vCPUs (AMD EPYC).", "Together these used 9.9 vCPU-minutes."]}}